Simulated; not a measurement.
{"formula": "AgPt(SO4)2", "space_group": "C2/m", "property": "electronic permittivity and Born charges", "method": {"name": "HSE06 perturbation theory, with the ions held, on the structure from r²SCAN, in its magnetic order", "program": "dft", "known_error": "In our tests of HSE06 on 15 magnetic insulators, beside four in which it gave no value or didn't finish, the electronic permittivity was typically 6% from the measured one, and no crystal's mean error was much over 10%, except in two compounds of Eu, whose values were 20 and 51% too high, but no tested crystal had a moment on a 4d or 5d metal."}, "notes": ["The indices and the reflectance, at normal incidence, hold well below the gap and above the vibrations, and the polarisability is by Clausius and Mossotti's relation. A single permittivity is a mean over directions, and the single index and the reflectance follow from the mean electronic permittivity. The principal indices are listed lowest first, and the birefringence is their spread.", "Tensors have x along a and y in the plane of a and b, and a Born tensor is that of the atom at its site's listed position, with a row for each direction of the field. An element's sites are numbered in the structure's order.", "The structure's stability wasn't tested in HSE06.", "The values leave out spin–orbit coupling.", "The remaining notes are on the crystal's structure and ground state.", "The magnetic orders were compared without spin–orbit coupling, which is strong on Pt, and can change which is lowest.", "r²SCAN can choose the wrong magnetic order, or give one to a crystal that really has none."], "caution": "Some of these results are doubtful; see the notes after them.", "structure": {"cell": {"a": 8.401, "b": 5.118, "c": 7.344, "beta": 92.7}, "sites": [["Ag", "2a", 0, 0, 0], ["Pt", "2c", 0, 0, 0.5], ["S", "4i", 0.3643, 0, 0.2839], ["O", "4i", 0.2816, 0, 0.1075], ["O", "4i", 0.2702, 0, 0.4447], ["O", "8j", 0.0253, 0.2611, 0.7091]], "relaxed_in": "r²SCAN", "starting_structure": "a calculated one, made by putting other elements into a structure from the Materials Project or the Crystallography Open Database and relaxing it with the learned potential PET-OMat"}, "values": {"electronic_permittivity": 3.46, "refractive_index": 1.86, "principal_refractive_indices": [1.795, 1.892, 1.893], "birefringence": 0.098, "reflectance_below_the_gap": 0.09, "electronic_polarisability_Å3_per_formula_unit": 17.0, "electronic_permittivity_tensor": [[3.47, 0, 0.17], [0, 3.58, 0], [0.17, 0, 3.33]], "born_charges_e": [{"site": "Ag", "mean": 1.47, "tensor": [[1.4, 0, -0.06], [0, 1.12, 0], [0.18, 0, 1.89]]}, {"site": "Pt", "mean": 3.0, "tensor": [[3.03, 0, 0.4], [0, 3.55, 0], [-0.21, 0, 2.43]]}, {"site": "S", "mean": 4.24, "tensor": [[4.09, 0, -0.96], [0, 5.39, 0], [0.8, 0, 3.25]]}, {"site": "O1", "mean": -1.45, "tensor": [[-1.39, 0, -0.41], [0, -1.17, 0], [-0.71, 0, -1.81]]}, {"site": "O2", "mean": -1.53, "tensor": [[-2.31, 0, 1.37], [0, -0.99, 0], [0.51, 0, -1.3]]}, {"site": "O3", "mean": -1.75, "tensor": [[-1.3, -1.06, -0.08], [-1.08, -2.78, -0.55], [-0.29, -0.65, -1.15]]}]}, "ground_state": {"method": "r²SCAN", "program": "dft", "energy_above_hull_meV_per_atom": 22, "magnetic_order": "antiferromagnetic"}, "notes_on_the_results": {"notes": ["Where the gap without exact exchange is narrow or closed, as it is here, HSE06's electronic permittivity can be far off.", "The remaining notes are on the crystal's structure and ground state.", "Without a U, the gap in r²SCAN of a compound with moments on an open d shell can be several times too narrow."]}, "run_times": {"this_property": ["HSE06 single point (24 atoms, 24 k-points, spin-polarised): 52 s on 16 vCPUs (AMD EPYC).", "HSE06 DFPT permittivity and Born charges with their ground state (24 atoms, 24 k-points, further k-points of its own for the field's response, spin-polarised): 5.7 min on 32 vCPUs (AMD EPYC).", "Together these used 3.3 vCPU-hours."]}}